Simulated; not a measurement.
{"formula": "CsRbI2", "space_group": "P4/mmm", "property": "refractive index and optical absorption", "method": {"name": "r²SCAN with spin–orbit coupling, by independent particles, with the shift that would give HSE06's gap without the coupling, and without excitons, local fields or phonons", "program": "dft", "known_error": "In our tests it missed 15 measured gaps of compounds of Tl, Pb or Bi by 0.4 eV on average, mostly too low, and eight refractive indices were 4% too high."}, "notes": ["Each transition is smeared by 0.1 eV, which limits how well an onset is placed.", "The onsets rest on HSE06's gap, which is too narrow in such halides, and leave out excitons, which lower a real edge and so take back part of that error. In our tests on five, that gap lay from 1.5 eV under the measured edge of absorption to 0.3 above it.", "The remaining notes are on the crystal's structure and ground state.", "The gap of a halide in r²SCAN+rVV10 is typically 25 to 35% too narrow, by our tests.", "With spin–orbit coupling a gap in r²SCAN+rVV10 is usually too narrow, so it needn't be nearer the real one than the gap without."], "values": {"refractive_index_at_long_wavelengths": 1.83, "electronic_permittivity": 3.36, "refractive_index_at_589_nm": 1.88, "birefringence_at_long_wavelengths": 0.003, "birefringence_at_589_nm": 0.003, "abbe_number": 25, "onset_of_direct_absorption_at_1_per_μm_eV": 4.64, "onset_above_band_gap_eV": 0.05, "onset_of_direct_absorption_at_10_per_μm_eV": 5.12, "direct_absorption_at_589_nm_per_μm": 0, "efficiency_of_an_ideal_solar_cell_0.5_μm_thick_by_direct_absorption_percent": 0.0}, "structure": {"cell": {"a": 4.447, "c": 8.933}, "sites": [["Cs", "1a", 0, 0, 0], ["Rb", "1b", 0, 0, 0.5], ["I", "2h", 0.5, 0.5, 0.2594]], "relaxed_in": "r²SCAN+rVV10", "starting_structure": "a calculated one from the Alexandria database"}, "ground_state": {"method": "r²SCAN+rVV10", "program": "dft", "energy_above_hull_meV_per_atom": 3, "magnetic_order": "none"}, "notes_on_the_results": {"notes": ["Every transition is moved up by 0.29 eV, which without the coupling would make the least direct gap 4.93 eV, as in HSE06. The coupling narrows r²SCAN's least direct gap by 0.32 eV, to 4.32 eV, which the shift makes 4.61 eV. It narrows r²SCAN's band gap by 0.15 eV, and the same change turns the 4.75 eV in HSE06 into 4.60 eV.", "Up to 12 eV, the mean ε₂, smoothed by 0.1 eV, has a peak of 6.0 at 6.9 eV.", "Without the coupling, by the same functional and shift, absorption would reach 1 per μm at 4.94 eV, which is 0.19 eV above its band gap of 4.75 eV; the index at 589 nm would be 1.87; the Abbe number would be 26.1; a film's efficiency would be 0.0%."]}, "run_times": {"this_property": ["r²SCAN single point, 2 runs (4 atoms): 6 s (75 k-points) and 7 s (216 k-points) on 4 vCPUs (AMD EPYC).", "r²SCAN single point with band energies, 3 runs (4 atoms, 75 k-points): from 5 s (bands at 25 k-points) to 8 s (bands at 58 k-points) on 4 vCPUs (AMD EPYC), summing to 18 s.", "HSE06 single point with band energies (4 atoms, 75 k-points, bands at 6 k-points): 10 s on 16 vCPUs (AMD EPYC).", "r²SCAN+SOC single point with band energies (4 atoms, 75 k-points, with a search for the band edges over many further k-points): 5 s on 16 vCPUs (AMD EPYC).", "r²SCAN+SOC single point with independent-particle optics (4 atoms, 128 k-points, 16,000-point k-mesh for the optics, 112 bands): 5.0 min on 16 vCPUs (AMD EPYC).", "r²SCAN single point with independent-particle optics (4 atoms, 128 k-points, 16,000-point k-mesh for the optics, 56 bands): 47 s on 16 vCPUs (AMD EPYC).", "r²SCAN single point with independent-particle optics (4 atoms, 100 k-points, 50-point k-mesh for the optics, 56 bands, k·p interpolation between the k-points): 13 s on 4 vCPUs (AMD EPYC).", "Together these used 99 vCPU-minutes."]}}